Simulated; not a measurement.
{"subject": "Diffusion of one Y adatom on TiN(111), with a full layer of O in the places of the next N", "series": ["Adatoms on TiN(111), with a full layer of O in the places of the next N, in which the adatom changes"], "substrate": "The cell has Ti₄₈N₃₆O₂₄ and one adatom, in 10.35 × 10.35 Å at 120°, and is 24.7 Å high. The slab was cut from the bulk crystal, with 7 atomic layers, of which 4 are Ti. The lowest 3 are held at the bulk's places. A held layer of O covers its back. Its lattice constants are r²SCAN+rVV10's. The full, ordered layer is an idealised ending. The clean slab was relaxed in each semilocal method, also from one random shake, which found nothing lower by over 0.02 eV.", "method": {"r²SCAN+rVV10": "Plane-wave PAW in the DFT code, with a cutoff of 570 eV (the middle of a smooth one), 3 × 3 k-points centred on Γ, Gaussian smearing of 0.15 eV extrapolated to zero, and a dipole correction. Spin is collinear, with a free moment. Each site and saddle is converged to 0.03 eV/Å on DFT's own forces, and each saddle's DFT curvature along its path is negative or nearly zero, unless a doubt says otherwise. Forces had an SCF tolerance of 1e-6 eV an atom, which is looser than the default. Each energy had the default, and the program's search for lower electronic states.", "rev-vdW-DF2": "Converged in the same way in the same cell, with a cutoff of 510 eV. Its points began at r²SCAN+rVV10's, and it had no search of its own for other sites or paths.", "RPBE": "Converged in the same way in the same cell, with a cutoff of 510 eV. Its points began at r²SCAN+rVV10's, and it had no search of its own for other sites or paths.", "search": "The learned potential PET-MAD-S v1.6.0 and then PET-OMAD-S v1.0.0, corrected to this case's 16 r²SCAN+rVV10 points, proposed the structures. From 6 unlike places it found 2 sites and traced 2 paths between sites. Exchange with the surface's atoms isn't covered. Every energy here is DFT's, but which sites a saddle joins, and the stability of each point in other directions, rest on that corrected potential.", "left_out": "The energies have no zero-point or thermal part, and no spin–orbit coupling. The cell is neutral, and the surface has no defects but those named."}, "known_errors": ["Against 87 measured barriers on flat faces, mostly of metals, r²SCAN+rVV10's median error is 26% (0.08 eV), more often too high than too low, which misses our mark of 20%. Between cases that share an adatom or a substrate and differ by over 0.1 eV, it has the right order in 169 of 186 pairs, with a mean error of 47% of the mean difference. The measurements have errors too, and those of different laboratories sometimes differ severalfold. Only 9 of them aren't on metals (Ge(001), Si(001), TiO2(110), graphene), and there the median error is 31% (0.09 eV), or 26% in PBEsol.", "Against 26 measured adsorption energies of metal atoms, nearly all on metals, r²SCAN+rVV10's median error is 26% (0.53 eV; always guessing the measured median gives 15%), and it binds too strongly in 21. That misses our mark of 10%.", "A harder search from other starts, begun on another potential, was made for 19 random cases of this sort (4 slower ones, on the less symmetric faces above all, had not ended, and may do worse). It changed 1 of 18 barriers by over 0.03 eV (+0.12 eV), and 3 more had a value in only one of the searches. Rearranged structures are only met by chance, and it met one over 0.1 eV below the usual search's lowest in 4 of those cases. In one its lowest site was 0.1 eV (3%) lower.", "Thicker or wider slabs of this sort weren't tried with an adatom."], "meanings": "An adsorption energy is from the clean slab and the free atom, and is negative where the atom binds. A barrier for hopping is the highest saddle on the lowest route that was found from the adatom's lowest site to a copy of it, less that site's energy. A structure counts as rearranged, and not as a site, if an atom of the slab has left its place, or if the adatom lies over 2 Å below where it would touch the slab from above (by covalent radii).", "energies_eV": {"barrier for hopping, in the easiest direction": {"r²SCAN+rVV10": 0.883, "rev-vdW-DF2": 0.828, "RPBE": 0.81}, "adsorption energy": {"r²SCAN+rVV10": -6.31, "rev-vdW-DF2": -6.421, "RPBE": -5.627}}, "agreement_between_methods": ["The barrier for hopping spans 0.073 eV among these 3 methods, or 9% of their mean size.", "The adsorption energy spans 0.794 eV among these 3 methods, or 13% of their mean size.", "They agree on the sign of each energy that more than one of them gives."], "rates_per_second": {"about": "At 25, 100, 250 and 400 °C, for crossing one copy of that saddle from the site that its barrier counts from, by transition-state theory with no tunnelling or recrossing. Every method takes r²SCAN+rVV10's prefactors, which treat the adatom alone, on a held slab, as a quantum harmonic oscillator. The prefactors haven't been checked against measurements, and an error of 0.1 eV in a barrier changes a rate 49-fold at 25 °C and 5.6-fold at 400 °C.", "hopping, in the easiest direction": {"prefactor": "6.6e12, 6.5e12, 6.4e12, 6.3e12 (from vibrations of 5.7, 5.8 and 8.3 THz at the site, and 6.3 and 6.9 THz across the saddle)", "r²SCAN+rVV10": "7.8e-3, 7.7e0, 2.0e4, 1.5e6", "rev-vdW-DF2": "6.6e-2, 4.2e1, 6.7e4, 4.0e6", "RPBE": "1.3e-1, 7.4e1, 1.0e5, 5.4e6", "fastest_over_slowest": "17, 9.7, 5, 3.5"}}, "routes_in_r²SCAN+rVV10": {"barrier for hopping, in the easiest direction": "Routes of this height span the whole plane. On the corrected potential one of them has 2 moves, of 1.7 and 1.7 Å, and advances by (0.0, -3.0) Å."}, "sites_and_saddles_in_r²SCAN+rVV10": {"lowest site": {"nearest_neighbours_A": "3 O at 2.07, 3 Ti at 3.06", "height_over_the_clean_slab's_outermost_atom_A": 1.41, "most_displaced_atom_of_the_slab": "O, by 0.19 Å", "adatom's_Bader_charge_e": 2.08, "adatom's_Hirshfeld_moment_muB": 0.0, "change_in_the_work_function_eV": -3.13, "atoms_around_the_adatom_A": "Y 0.00 0.00 0.00; O 0.84 1.45 -1.22; O 0.84 -1.45 -1.22; O -1.68 0.00 -1.22; Ti -0.89 -1.55 -2.48; Ti -0.89 1.55 -2.48; Ti 1.79 0.00 -2.48; N 0.00 0.00 -3.59; O 3.44 0.00 -1.37; O -1.72 2.98 -1.37; O -1.72 -2.98 -1.37; Ti -3.44 0.00 -2.35; Ti 1.72 2.98 -2.35; Ti 1.72 -2.98 -2.35"}, "saddle of the hop": {"energy_over_the_lowest_site_eV": 0.883, "nearest_neighbours_A": "2 O at 2.04, 1 O at 2.68, 1 Ti at 2.80", "height_over_the_clean_slab's_outermost_atom_A": 1.49, "most_displaced_atom_of_the_slab": "Ti, by 0.27 Å", "adatom's_Bader_charge_e": 1.92, "adatom's_Hirshfeld_moment_muB": 0.29, "cell's_moment_muB": 0.29, "change_in_the_work_function_eV": -2.39, "adatom's_rough_share_of_the_motion_along_the_path": 0.85, "atoms_around_the_adatom_A": "Y 0.00 0.00 0.00; O -0.07 1.50 -1.37; O -0.07 -1.50 -1.37; O 2.32 0.00 -1.33; Ti 0.82 0.00 -2.68; O -2.48 0.00 -1.34; Ti -1.86 1.52 -2.47; Ti -1.86 -1.52 -2.47; N -0.96 0.00 -3.69; Ti 0.78 3.03 -2.46; Ti 0.78 -3.03 -2.46; O 2.48 2.97 -1.45; O 2.48 -2.97 -1.45"}, "other site 1": {"energy_over_the_lowest_site_eV": 0.412, "nearest_neighbours_A": "3 O at 2.11, 1 Ti at 2.70", "height_over_the_clean_slab's_outermost_atom_A": 1.49, "most_displaced_atom_of_the_slab": "Ti, by 0.29 Å", "adatom's_Bader_charge_e": 1.96, "adatom's_Hirshfeld_moment_muB": 0.2, "cell's_moment_muB": 0.19, "change_in_the_work_function_eV": -2.65, "atoms_around_the_adatom_A": "Y 0.00 0.00 0.00; O -0.82 1.42 -1.32; O -0.82 -1.42 -1.32; O 1.64 0.00 -1.32; Ti 0.00 0.00 -2.70; O -3.41 0.00 -1.44; O 1.71 -2.95 -1.44; O 1.71 2.95 -1.44; Ti -2.61 1.51 -2.44; Ti -2.61 -1.51 -2.44; Ti -0.01 -3.02 -2.44; Ti 2.62 -1.50 -2.44; Ti 2.62 1.50 -2.44; Ti -0.01 3.02 -2.44; N -1.75 0.00 -3.69; N 0.88 1.52 -3.69; N 0.88 -1.52 -3.69"}}, "clean_surface": {"work_function_eV": {"r²SCAN+rVV10": 5.64, "rev-vdW-DF2": 5.91, "RPBE": 5.61}, "top_layer's_d_band_centre_from_the_Fermi_level_eV": {"r²SCAN+rVV10": {"Ti": 0.68}}}, "free_atom": {"moment_muB": {"r²SCAN+rVV10": 1.0, "rev-vdW-DF2": 1.0, "RPBE": 1.0}}, "run_times": ["r²SCAN+rVV10 relaxation of a clean slab (108 atoms): 578 s on 16 vCPUs (AMD EPYC).", "search for sites and paths on the learned potential PET-MAD-S v1.6.0 (109 atoms): 99 s on 8 vCPUs (Intel Xeon).", "r²SCAN+rVV10 single points that steer the search in the DFT code, 3 runs (109 atoms): 15 to 21 s each on one H100.", "search for sites and paths on the learned potential PET-OMAD-S v1.0.0, corrected to the DFT points so far, 3 runs (109 atoms): 98 to 164 s each on 8 vCPUs (AMD EPYC, Intel Xeon).", "r²SCAN+rVV10 points that settle a minimum, and its search for lower states, in the DFT code, 2 runs (109 atoms): 50 to 63 s each on one H100.", "r²SCAN+rVV10 points that settle a saddle, and its search for lower states, in the DFT code (109 atoms): 194 s on one H100.", "r²SCAN+rVV10 single point of a clean slab, with the search for lower states, in the DFT code (108 atoms): 621 s on 16 vCPUs (AMD EPYC).", "r²SCAN+rVV10 states of a free atom in the DFT code (1 atoms): 90 s on 8 vCPUs (AMD EPYC).", "r²SCAN+rVV10 single points for the adatom's vibrations in the DFT code, 2 runs (109 atoms): 55 to 80 s each on one H100.", "rev-vdW-DF2 relaxation of a clean slab, 2 runs (108 atoms): 31 to 286 s each on 16 vCPUs (AMD EPYC).", "rev-vdW-DF2 single point of a clean slab, with the search for lower states, in the DFT code (108 atoms): 261 s on 16 vCPUs (AMD EPYC).", "rev-vdW-DF2 states of a free atom in the DFT code (1 atoms): 54 s on 8 vCPUs (AMD EPYC 9755).", "rev-vdW-DF2 points that settle a minimum, and its search for lower states, in the DFT code (109 atoms): 31 s on one H100.", "rev-vdW-DF2 points that settle a saddle, and its search for lower states, in the DFT code (109 atoms): 172 s on one H100.", "RPBE relaxation of a clean slab, 2 runs (108 atoms): 24 to 261 s each on 16 vCPUs (AMD EPYC).", "RPBE single point of a clean slab, with the search for lower states, in the DFT code (108 atoms): 226 s on 16 vCPUs (AMD EPYC).", "RPBE states of a free atom in the DFT code (1 atoms): 54 s on 8 vCPUs (Intel Xeon).", "RPBE points that settle a minimum, and its search for lower states, in the DFT code (109 atoms): 30 s on one H100.", "RPBE points that settle a saddle, and its search for lower states, in the DFT code (109 atoms): 119 s on one H100."]}